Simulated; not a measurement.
{"material": "amorphous Zn₇₄Si₁₄In₁₂ oxide", "nominal_atomic_percent": {"In": 5.45, "O": 54.55, "Si": 6.36, "Zn": 33.64}, "how_its_cells_were_made": "The learned potential PET-MAD-S 1.6 cooled 6 melts of about 99 atoms (starting temperature 2500 to 2700 K) at 54 to 60 K/ps, with its pressure corrected to DFT's, to 45% of their starting temperature, and then to 300 K in a few ps. VASP, in r²SCAN+rVV10 without spin, then relaxed each glass's atoms and volume at 0 K. Springs kept the hot anions from pairing. So fast a quench leaves more disorder than a real glass has, and the composition may really crystallise or unmix.", "cell": "Number 3 of 6. One cell's values scatter about the glass's.", "atoms_in_the_cell": {"In": 4, "O": 53, "Si": 7, "Zn": 33}, "structure": {"method": "A learned potential's quench, last relaxed in r²SCAN+rVV10 by our DFT code.", "cubic_cell_side_angstrom": 10.582, "positions_angstrom": {"In": [[7.93, 1.74, 10.32], [10.12, 1.0, 4.12], [8.79, 9.57, 1.34], [4.1, 6.2, 5.06]], "O": [[6.69, 6.15, 9.03], [7.82, 3.05, 1.41], [5.1, 0.69, 9.1], [3.38, 2.67, 5.82], [4.29, 5.47, 7.06], [4.45, 3.8, 1.44], [1.82, 5.98, 2.36], [10.1, 2.62, 2.67], [5.61, 7.56, 5.83], [3.26, 9.68, 3.05], [6.92, 5.77, 1.43], [5.07, 8.56, 0.68], [0.95, 2.15, 5.22], [1.11, 0.36, 2.29], [0.32, 1.38, 8.0], [7.78, 4.49, 6.48], [3.72, 2.94, 9.07], [2.11, 9.01, 0.75], [3.56, 6.17, 10.42], [5.88, 1.88, 4.0], [7.65, 7.12, 4.22], [9.81, 4.91, 1.66], [9.97, 7.99, 2.38], [3.49, 0.71, 0.95], [0.39, 9.87, 5.06], [2.55, 3.19, 3.27], [6.98, 0.31, 1.06], [0.55, 6.62, 10.29], [3.91, 8.31, 8.36], [6.7, 8.83, 8.22], [1.38, 4.39, 8.11], [8.21, 4.33, 3.69], [7.86, 9.11, 5.89], [8.66, 1.77, 5.43], [8.15, 0.4, 8.0], [2.5, 7.53, 5.14], [9.46, 6.24, 8.23], [4.62, 6.64, 3.05], [6.13, 9.25, 3.78], [9.96, 8.66, 8.9], [1.85, 4.73, 5.29], [10.27, 6.6, 5.23], [2.84, 10.15, 6.48], [5.44, 4.55, 4.55], [5.65, 2.63, 7.27], [1.33, 3.07, 0.32], [1.32, 7.07, 7.88], [9.64, 0.53, 0.09], [8.1, 7.94, 0.3], [5.84, 10.56, 6.48], [6.28, 2.92, 9.79], [8.69, 10.34, 3.25], [8.99, 3.11, 8.94]], "Si": [[5.18, 2.29, 8.78], [0.03, 7.2, 8.88], [6.76, 8.3, 4.94], [7.18, 9.96, 7.17], [2.48, 10.27, 1.75], [2.14, 3.17, 4.84], [8.94, 3.74, 2.35]], "Zn": [[8.07, 4.81, 8.46], [5.26, 10.46, 0.3], [8.86, 6.55, 1.43], [2.51, 8.24, 7.0], [3.26, 2.6, 0.41], [5.4, 7.1, 7.86], [7.35, 3.0, 4.85], [0.41, 3.04, 9.1], [6.23, 4.13, 0.73], [4.77, 8.51, 2.62], [4.6, 3.19, 3.28], [2.12, 5.54, 9.46], [8.07, 7.71, 8.91], [0.33, 1.61, 1.1], [1.01, 7.51, 1.4], [1.23, 6.33, 4.12], [3.45, 8.1, 10.22], [3.16, 3.89, 7.43], [9.02, 2.1, 7.22], [10.01, 10.5, 8.8], [9.74, 8.49, 4.33], [0.62, 5.6, 6.7], [6.84, 0.43, 3.15], [4.41, 10.06, 7.73], [1.14, 4.2, 1.95], [1.37, 0.74, 6.56], [8.62, 5.67, 5.22], [3.68, 5.65, 1.67], [6.23, 7.11, 0.19], [6.46, 5.73, 3.29], [5.0, 1.53, 5.72], [5.87, 4.47, 6.58], [2.23, 9.45, 4.63]]}}, "density": {"method": "The volume that VASP's r²SCAN+rVV10 gave after the learned potential's quench.", "known_error": "It was 4% from the measured density (root mean square) in 45 oxide glasses and dense films.", "g_per_cm3": 5.13}, "thermal_conductivity": {"method": "Calculated by the harmonic theory of Allen and Feldman, in r²SCAN+rVV10 without spin, by our plane-wave PAW DFT code. That relaxed the cell's atoms again at its volume, to 0.003 eV/Å, and found its force constants by perturbation theory, at 500 eV and Γ. They were interpolated to 4×4×4 wavevectors, with the long-ranged forces of the Born charges. A mode's diffusivity sums its couplings to the others by the heat flux, and we gave that sum's delta function a Gaussian's standard deviation of 1.1 meV, which is four spacings of the lower half of the modes. The modes have Bose–Einstein statistics, and the structure is frozen at every temperature. Anharmonicity, the long free paths of sound waves, any electrons' heat and a film's interfaces are left out.", "known_error": "It usually reads low, and it failed its check on films. For about 55 bulk oxide glasses at room temperature, it gave a median 0.8 of the measured value, and 0.65 to 1.1 for eight in ten. About a quarter of those were measured as diffusivities, which we multiplied by our own heat capacities. For 19 oxide and nitride films the median was 0.8 too, but that range was 0.5 to 1.6, and it predicted the changes between one laboratory's films no better than assuming none. In–Zn and In–Ga–Zn oxides read 0.45 to 0.75, and no oxide of Hf or Zr could be checked. Other temperatures are nearly unchecked, and the cold values can be much lower still, as Si₃N₄'s was at 100 K.", "at_300_k_w_per_m_k": 0.689, "along_x_y_and_z_at_300_k_w_per_m_k": [0.672, 0.734, 0.662], "by_temperature_w_per_m_k": {"100 K": 0.423, "150 K": 0.533, "200 K": 0.606, "250 K": 0.655, "300 K": 0.689, "400 K": 0.732, "500 K": 0.756, "600 K": 0.77}}, "dielectric_response": {"method": "Perturbation theory in r²SCAN+rVV10 by our DFT code, on a shifted 2×2×2 mesh, with the ions' part from the harmonic modes at Γ. One soft mode can dominate that part in a cell.", "known_error": "These weren't themselves checked against measurements. In 356 oxide cells both constants were a median 2% above those of a method in VASP, whose static constant erred by about 25% against measured oxides. That one was 1.6 to 1.8 times too high for five of nine films with much La or Zr, and only 0.4 to 0.6 of the four highest measured constants, those of Nb₂O₅, SrTa₂O₆, LaLuO₃ and a bismuth borate.", "electronic_dielectric_constant": 3.68, "static_dielectric_constant": 11.6, "mean_born_charges_e": {"In": 3.14, "O": -1.96, "Si": 3.17, "Zn": 2.09}}, "run_times": ["r²SCAN+rVV10 relaxation, perturbation theory with a field and Allen–Feldman sums in our DFT code (97 atoms): 548 s on 16 vCPUs (AMD EPYC)."]}